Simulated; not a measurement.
{"formula": "RuP2", "space_group": "Pnnm", "property": "the band gap as a Kohn–Sham gap plus an explicit derivative discontinuity", "method": {"name": "the GLLB-SC potential, starting from the crystal as relaxed in r²SCAN", "program": "GPAW 26.7.0", "run_in": "GLLB-SC", "in_general": "Kuisma and colleagues' potential (2010) models exact exchange, and jumps when an electron is added. It runs self-consistently on the ground state's structure, in any antiferromagnetic order, without spin–orbit coupling. Against measured gaps (Tran and Blaha's list, 2017), at measured cells, ours err by 0.35 eV without bias for 29 common s–p semiconductors. They average 0.8 eV too high for 19 wide-gap insulators, and 0.9 too low for four copper(I) compounds. GPAW gives the levels and the discontinuity, and our own scripts find the band edges. Any check in JDFTx uses pseudopotentials from an atomic solver of our own, since it can't read GPAW's files."}, "structure": {"cell": {"a": 5.116, "b": 5.902, "c": 2.896}, "sites": [["Ru", "2a", 0, 0, 0], ["P", "4g", 0.1628, 0.3736, 0]], "relaxed_in": "r²SCAN", "starting_structure": "a measured one from the Crystallography Open Database"}, "values": {"band_gap_in_GLLB-SC_in_eV": 0.66, "excess_of_the_least_direct_gap_over_the_band_gap_in_GLLB-SC_in_eV": 0.69}, "notes_on_the_results": {"notes": ["Band gap in GLLB-SC, by GPAW, on the structure that r²SCAN gave: 0.66 eV, indirect, from the zone-boundary point k = (0, 0.5, 0.5) to a point near k = (0, 0, 0.24). The least direct gap is 1.35 eV, at a point near k = (0, 0.27, 0.26). Here k is in the reciprocal axes of the conventional cell.", "The Kohn–Sham levels lie 0.47 eV apart, and the derivative discontinuity raises the empty ones by 0.19 eV.", "Band gap in r²SCAN itself, by our DFT code in the ground state: 0.62 eV, indirect, from a point near k = (0.49, 0.5, 0.14) to a point near k = (0, 0, 0.22)."]}, "run_times": {"this_calculation": ["GPAW, GLLB-SC ground state and band-edge search (6 atoms, 216 k-points): 71 s on 16 vCPUs (Intel Xeon)."]}}